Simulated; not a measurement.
{"formula": "CoTiF6", "space_group": "C2/m", "property": "electric field gradients and quadrupole couplings", "method": {"name": "r²SCAN+U (U = 2.3 eV on Co and 1.4 eV on Ti)", "program": "dft", "known_error": "In our tests on 74 crystals, none a known magnet or with a U, 83 quadrupole couplings lay typically 10% from the measured ones, but small ones can be far off, and in four salts with nearly degenerate d orbitals Fe's Mössbauer splittings were mostly 1.6 to 3 times too large."}, "notes": ["The gradients are for atoms at rest. Vzz is the tensor's principal value of largest size. A coupling is the size of eQVzz/h, for the isotope's tabulated quadrupole moment Q (Stone, IAEA, INDC(NDS)-0833, 2021). A site's number counts its element's sites in the structure's order.", "The gradients are those of the magnetic state, whose order, uneven filling of the orbitals or slight distortion can give a site a gradient or an asymmetry that the structure's symmetry forbids. Where it makes a site's atoms differ, the largest is given. An NQR line leaves out the hyperfine field of that order, which would split it.", "The remaining notes are on the crystal's structure and ground state.", "In our tests on five chlorides and bromides, the gap in r²SCAN with a U was up to 1.5 eV too narrow. We have tested no fluoride, whose gap may be several eV too narrow.", "r²SCAN+U can choose the wrong magnetic order, or give one to a crystal that really has none."], "caution": "The crystal's structure or ground state is in some doubt; see the notes after the results.", "values": {"sites": {"Co": {"Vzz_1e21_V_per_m2": 9.0, "asymmetry": 0.06, "Vzz_axis": "at 56° to its shortest bond (to F)", "isotope": "59Co", "quadrupole_coupling_size_MHz": 91.4, "highest_NQR_line_MHz": 19.6}, "Ti": {"Vzz_1e21_V_per_m2": 0.174, "asymmetry": 0.77, "isotope": "49Ti", "quadrupole_coupling_size_MHz": 1.04, "highest_NQR_line_MHz": 0.208}, "F1": {"Vzz_1e21_V_per_m2": 8.96, "asymmetry": 0.19}, "F2": {"Vzz_1e21_V_per_m2": 9.31, "asymmetry": 0.07}}}, "structure": {"cell": {"a": 9.148, "b": 5.543, "c": 5.275, "beta": 124.35}, "sites": [["Co", "2a", 0, 0, 0], ["Ti", "2d", 0, 0.5, 0.5], ["F", "4i", 0.2616, 0, 0.1667], ["F", "8j", 0.0492, 0.2611, 0.3074]], "relaxed_in": "r²SCAN+U (U = 2.3 eV on Co and 1.4 eV on Ti)", "starting_structure": "a calculated one from the Alexandria database"}, "ground_state": {"method": "r²SCAN+U", "program": "dft", "energy_above_hull_meV_per_atom": 0, "magnetic_order": "antiferromagnetic"}, "notes_on_the_results": {"notes": ["By Löwdin's projections, Co's d orbitals hold 7.14 electrons, and dxy + dx²−y² − (dxz + dyz)/2 − dz² is +0.32, with z along the axis of Vzz. These counts move charge from anions to cations, so they compare only between sites with like neighbours, and to about 0.03 electron. A positive imbalance makes Vzz more positive, but uneven p orbitals, which aren't counted, often outweigh it.", "The remaining notes are on the crystal's structure and ground state.", "The electrons with a U may settle in several states, and this is the lowest that a search found in this cell."]}, "run_times": {"this_property": ["r²SCAN+U single point with electric field gradients (16 atoms, 192 k-points, spin-polarised): 14 s on 16 vCPUs (AMD EPYC).", "r²SCAN+U single point (16 atoms, 192 k-points, spin-polarised): 17 s on 16 vCPUs (AMD EPYC).", "Together these used 8.3 vCPU-minutes."]}}